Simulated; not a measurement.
{"formula": "TlTiO(PO4)", "space_group": "Pna2_1", "property": "the electronic and static permittivities, Born charges and optical vibrations at Γ", "method": {"name": "the dielectric response, starting from the crystal as relaxed in r²SCAN+rVV10", "program": "our DFT code", "run_in": "r²SCAN+rVV10", "as_run": ["Our DFT code calculated the response to a field by perturbation theory in r²SCAN, and the vibrations at Γ from displacements in r²SCAN+rVV10, for the relaxed crystal."], "by_quantity": ["birefringence: r²SCAN, of the electrons alone, at long wavelengths; in size", "electronic permittivity: r²SCAN", "refractive index: r²SCAN, of the electrons alone, at long wavelengths"], "in_general": "Perturbation theory gives the electronic permittivity and, except in most magnets, the Born charges. Where it can't take the ground state's functional, another stands in. Harmonic vibrations give the ions' part. Against measurements, r²SCAN's electronic permittivity was typically 5% off (HSE06's 2%), at worst 31% high or 66% low, and the top frequency 3%. Across 120 crystals, r²SCAN's static permittivity was typically 4% off below 20, and 21% above. Our DFT code gives the electrons' response and force constants. A repeat uses VASP. Our own scripts take slopes where runs give only forces or Berry phases, impose symmetry and sum rules, find the modes, and apply Gonze and Lee's formulas."}, "notes": ["Our DFT code calculated the response to a field by perturbation theory in r²SCAN, and the vibrations at Γ from displacements in r²SCAN+rVV10, for the relaxed crystal."], "structure": {"cell": {"a": 12.893, "b": 6.473, "c": 10.518}, "sites": [["Tl", "4a", 0.1029, 0.1907, 0], ["Tl", "4a", 0.116, 0.7882, 0.2434], ["Ti", "4a", 0.1293, 0.5003, 0.5692], ["Ti", "4a", 0.2446, 0.7639, 0.8206], ["P", "4a", 0.0019, 0.3352, 0.3145], ["P", "4a", 0.1817, 0.0054, 0.5628], ["O", "4a", 0.0111, 0.5422, 0.6894], ["O", "4a", 0.0131, 0.4849, 0.4263], ["O", "4a", 0.0933, 0.8062, 0.8349], ["O", "4a", 0.1006, 0.2033, 0.2991], ["O", "4a", 0.1137, 0.1952, 0.5893], ["O", "4a", 0.1156, 0.8146, 0.532], ["O", "4a", 0.2229, 0.4657, 0.4341], ["O", "4a", 0.2221, 0.55, 0.6895], ["O", "4a", 0.2483, 0.4635, 0.1789], ["O", "4a", 0.2443, 0.5458, 0.9497]], "relaxed_in": "r²SCAN+rVV10", "starting_structure": "a measured one from the Crystallography Open Database"}, "values": {"electronic_permittivity": "4.26 (in r²SCAN)", "static_permittivity": 24.9, "refractive_index": "2.065 (in r²SCAN)", "birefringence": "0.081 (in r²SCAN)", "lowest_optical_vibration_at_Γ_in_cm⁻¹": 27, "highest_vibration_at_Γ_without_the_longitudinal_shift_in_cm⁻¹": 1108, "highest_vibration_at_Γ_with_the_longitudinal_shift_in_cm⁻¹": 1113}, "notes_on_the_results": {"notes": ["Electronic permittivity ε∞, with the ions held: 4.10 along a, 4.25 along b and 4.43 along c, with a mean of 4.26. Well below the gap and above the vibrations, the mean gives a refractive index of 2.065, and the birefringence is 0.081.", "Born charges in e, as means over directions, with their range over an element's sites: Tl +1.86 to +1.87, Ti +5.75 to +6.10, P +4.25 to +4.39, O −2.95 to −2.13.", "Static permittivity, with the ions free and the cell held: 17.2 along a, 21.3 along b and 36.2 along c, with a mean of 24.9. Of the 20.6 that the ions add to the mean, 2.78 comes from the vibration at 179 cm⁻¹ (kinetic energy 47% O and 46% Ti). The lowest vibration that adds 0.1 or more is at 30 cm⁻¹ (98% Tl), and adds 0.17. The polar vibrations' mean frequency, weighted by what each adds and taken over inverse squares, is 78 cm⁻¹.", "Optical vibrations at Γ, without the longitudinal shift, run from 27 to 1108 cm⁻¹, and number 189. The lowest one's kinetic energy is 98% Tl, and the highest one's 64% O and 35% P. With the field that a long polar wave brings, the highest frequency in any direction is 1113 cm⁻¹."]}, "run_times": {"this_calculation": ["Our DFT code, r²SCAN+rVV10 finite-difference Γ-point phonons with their ground state (64 atoms, 24 k-points): 37 min on 16 vCPUs (Intel Xeon).", "Our DFT code, r²SCAN DFPT permittivity and Born charges with their ground state (64 atoms, 24 k-points, further k-points of its own for the field's response): 71 s on 16 vCPUs (AMD EPYC).", "Together these used 10 vCPU-hours."]}}